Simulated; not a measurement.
{"formula": "Hg2Sn3S8", "space_group": "C2/m", "property": "Bader charges", "method": {"name": "r²SCAN+rVV10, with Bader's analysis of the density", "program": "our DFT code", "known_error": "In our tests on over 100 crystals, our DFT code's and VASP's mean charges of an element differed by 0.01 e in the median, and by about 0.3 e at most, in perchlorates, where our DFT code's match a calculation with all the electrons."}, "notes": ["Sites are numbered by element in the order of the structure's list, and are given only where an element's atoms differ by 0.05 e or more.", "A Bader charge is not an oxidation state: in a salt it's usually smaller, and in an alloy it also counts how the atoms share the space.", "Our own script averages the atoms' charges, and gives any maximum of the density on a bond between two like atoms of a non-metal or metalloid to those atoms.", "The values leave out spin–orbit coupling.", "The remaining notes are on the crystal's structure and ground state.", "Without spin–orbit coupling, a narrow gap in r²SCAN+rVV10 of a compound of Sb, Te, Hg or Tl can be too wide as well as too narrow."], "values": {"mean_charges_e": {"Hg": 0.57, "Sn": 1.69, "S": -0.78}, "charges_of_unlike_sites_e": {"S1": -0.89, "S2": -0.75, "S3": -0.73}, "mean_basin_volumes_Å3": {"Hg": 23.5, "Sn": 14.8, "S": 26.1}}, "structure": {"cell": {"a": 12.997, "b": 7.586, "c": 6.511, "beta": 110.62}, "sites": [["Hg", "4i", 0.3652, 0, 0.9049], ["Sn", "2a", 0, 0, 0], ["Sn", "4h", 0, 0.2539, 0.5], ["S", "4i", 0.1179, 0, 0.7526], ["S", "4i", 0.3713, 0, 0.2889], ["S", "8j", 0.124, 0.2192, 0.2745]], "relaxed_in": "r²SCAN+rVV10", "starting_structure": "a calculated one from the Alexandria database"}, "ground_state": {"method": "r²SCAN+rVV10", "program": "our DFT code", "energy_above_hull_meV_per_atom": 29, "magnetic_order": "none"}, "run_times": {"this_property": ["Our DFT code, r²SCAN+rVV10 single point with Bader charges (13 atoms, 135 k-points): 13 s on 16 vCPUs (Intel Xeon)."]}}